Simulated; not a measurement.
{"formula": "Ba3Co3(TeO6)(PO4)2", "space_group": "P321", "property": "relaxed structure and formation energy", "method": {"name": "r²SCAN+U (U = 2.3 eV on Co)", "program": "dft", "known_error": "On oxides and halides with a U in our tests, it missed measured formation enthalpies by 0.03 eV per atom and volumes by 1% on average. Its competing phases and elements may have used one too. Put on one zero, their energies agreed within 0.13 meV per atom in nine of ten, but about one magnetic run in fifty ended in another state."}, "notes": ["A learned potential took the relaxation's first steps, and DFT finished it. No distortion of lower symmetry was looked for, except any that an order of spins or orbitals brings, so the crystal may be unstable against one.", "The values with spin–orbit coupling rest on a further run, with no atom moved and the spins started along c. All the others leave it out.", "The hull is built from a list of measured and predicted phases of these elements, in the same method. Most of those were relaxed by a learned potential and then loosely by DFT, which in a few left the potential's cell as it was.", "The energies of the metals with a U, and of O₂, F₂ and Cl₂, each have a shift that is fitted to measured formation enthalpies.", "A label such as O1 counts that element's sites, in the structure's order.", "Our list of phases has no other structure of this formula, so none was compared.", "The relaxed crystal is itself among the listed phases, one from the Materials Project.", "Its gap is called direct or indirect in the zone of the magnetic cell, which is twice as large as the crystal's primitive cell and folds its bands.", "In our tests on oxides, the gap in r²SCAN with a U missed measured ones by 0.5 eV on average, and was about as often too wide as too narrow.", "r²SCAN+U can choose the wrong magnetic order, or give one to a crystal that really has none."], "caution": "Some of these results are doubtful; see the notes after them.", "structure": {"cell": {"a": 8.497, "c": 5.322}, "sites": [["Ba", "3e", 0.4363, 0, 0], ["Co", "3f", 0.7636, 0, 0.5], ["P", "2d", "1/3", "2/3", 0.5384], ["Te", "1a", 0, 0, 0], ["O", "2d", "1/3", "2/3", 0.2512], ["O", "6g", 0.0938, 0.2146, 0.2088], ["O", "6g", 0.1899, 0.7093, 0.6485]], "relaxed_in": "r²SCAN+U (U = 2.3 eV on Co)", "before_relaxation": {"source": "a calculated one from the Alexandria database", "space_group": "P321", "cell": {"a": 8.617, "c": 5.362}, "sites": [["Ba", "3e", 0.4338, 0, 0], ["Co", "3f", 0.7621, 0, 0.5], ["P", "2d", "1/3", "2/3", 0.537], ["Te", "1a", 0, 0, 0], ["O", "2d", "1/3", "2/3", 0.2493], ["O", "6g", 0.0948, 0.2147, 0.2107], ["O", "6g", 0.1876, 0.7049, 0.6471]]}}, "values": {"formation_energy_eV_per_atom": -2.397, "energy_above_hull_meV_per_atom": 1, "band_gap_eV": 3.36, "gap_is_direct": false, "least_direct_gap_eV": 3.4, "density_g_per_cm3": 5.0, "volume_Å3_per_atom": 14.47, "magnetic_order": "antiferromagnetic", "kind_of_order_is_decided_in_this_method": true, "net_moment_μB_per_formula_unit": 0.0, "formation_energy_with_spin_orbit_eV_per_atom": -2.394, "band_gap_with_spin_orbit_eV": 3.35, "dimensions_of_bonding": 3, "is_polar": false, "nearest_neighbours_Å": {"P–O": 1.53, "Co–O": 1.92, "Te–O": 1.93, "Ba–O": 2.63}, "neighbours": {"Ba": "8 O at 2.63 to 2.97 Å", "Co": "4 O (2 at 1.92 and 2 at 2.05 Å) [CoO₄, with angles of 103 and 137°]", "P": "4 O (1 at 1.53 and 3 at 1.55 Å)", "Te": "6 O at 1.93 Å [TeO₆ octahedron, angles 85 to 95°]", "O1": "1 P at 1.53 Å and 3 Ba at 2.85 Å", "O2": "1 Co at 1.92 Å, 1 Te at 1.93 Å (Co–O–Te 120°) and 1 Ba at 2.63 Å", "O3": "1 P at 1.55 Å, 1 Co at 2.05 Å (P–O–Co 135°) and 2 Ba at 2.78 and 2.97 Å"}, "shortest_distances_of_other_pairs_Å": {"Co–Co": 3.48, "Ba–Co": 3.85}, "lowest_mixture_of_other_formulas": [{"formula": "Ba3(PO4)2", "space_group": "R-3m", "share_of_atoms": 0.565, "formation_energy_eV_per_atom": -3.242, "structure_is_from": "the Materials Project"}, {"formula": "Co3TeO6", "space_group": "C2/c", "share_of_atoms": 0.435, "formation_energy_eV_per_atom": -1.3, "structure_is_from": "the Materials Project"}], "energy_above_that_mixture_meV_per_atom": 1}, "notes_on_the_results": {"notes": ["Through its 8 O, Ba shares edges with 4 Ba, 2 P and 1 Te, and corners with 6 Co and 2 P. Through its 4 O, Co shares corners with 6 Ba, 2 P and 2 Te. Through its 4 O, P shares edges with 3 Ba, and corners with 3 Ba and 3 Co. Through its 6 O, Te shares edges with 3 Ba, and corners with 6 Co.", "The formation energy is relative to bcc Ba, Co's fitted energy, black P (measured enthalpies usually start from red P or else from white P, which lies higher), trigonal Te and O₂'s fitted energy.", "Occupations of the d shells' natural orbitals, out of 1 for each spin, with U = 2.3 eV on Co: Co, majority 1.00 × 4, 0.98 and minority 1.00, 0.99, 0.12, 0.10, 0.07.", "The electrons with a U may settle in several states, and this is the lowest that a search found in this cell."]}, "run_times": {"relaxation_and_ground_state": ["The learned potential PET-OMat, first guess at the structure, which DFT may not use (23 atoms): 9 s on 4 vCPUs (AMD EPYC).", "r²SCAN+U single point, 7 runs (23 atoms): from 35 s (36 k-points, light settings) to 81 s (72 k-points, spin-polarised, light settings) on 4 vCPUs (AMD EPYC), summing to 7.6 min.", "r²SCAN+U single point, 12 runs (spin-polarised): from 15 s (23 atoms, 36 k-points, light settings) to 77 s (46 atoms, 36 k-points, light settings) on 16 vCPUs (AMD EPYC), summing to 7.0 min.", "r²SCAN+U search for the lowest filling of the orbitals (23 atoms, 9 k-points, spin-polarised, light settings): 2.6 min on 4 vCPUs (AMD EPYC).", "r²SCAN+U search for the lowest filling of the orbitals (46 atoms, 9 k-points, spin-polarised, light settings): 30 s on 16 vCPUs (AMD EPYC).", "r²SCAN+U relaxation (23 atoms, 36 k-points, spin-polarised, 5 steps): 25 s on 16 vCPUs (AMD EPYC).", "r²SCAN+U single point with band energies, 3 runs (46 atoms, spin-polarised): from 30 s (16 k-points, bands at 10 k-points) to 3.4 min (72 k-points, bands at 59 k-points) on 16 vCPUs (AMD EPYC), summing to 5.4 min.", "r²SCAN+U+SOC single point with band energies (46 atoms, 16 k-points, bands at 10 k-points): 11 min on 16 vCPUs (AMD EPYC).", "Together these used 7.3 vCPU-hours."]}}